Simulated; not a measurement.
{"formula": "MgCd3Te4", "space_group": "Amm2", "property": "surface energy and band edges", "of": {"face": "(0 0 1)", "terminations": ["half a plane of Cd, with 2 Te at 1.64 Å beneath it as cut", "half a plane of Cd, with 2 Te at 1.64 Å beneath it as cut"]}, "method": {"name": "r²SCAN+rVV10 on a slab, with HSE06 for the band edges that are marked so", "program": "dft", "known_error": "In our tests on ten faces, ionisation energies were on average 0.4 eV off in HSE06 and 0.8 in r²SCAN, and up to 1.1 and 1.7 too low (MgO), and seven faces' affinities 0.3 and 0.4 eV off on average, and up to 0.9 and 1.2; the surface energy is untested."}, "notes": ["The cut leaves half of one plane on each side, and a face that ends in a whole plane can have very different values.", "The cut breaks 9.5 Cd–Te (2.82 Å) bonds per nm², for the two new faces together.", "The slab's two sides end in the same planes, but their atoms may lie differently, so its energy and stress are their means, and any pair of numbers has one for each.", "The slab is bare and stoichiometric. A learned potential (PET-OMat) chose its cut and starting positions, from which r²SCAN+rVV10 relaxed it, with its middle held. A reconstruction may have been missed.", "The remaining notes are on the crystal's structure and ground state.", "The gap in r²SCAN+rVV10 is typically 20 to 30% too narrow, by our tests.", "With spin–orbit coupling a gap in r²SCAN+rVV10 is usually too narrow, so it needn't be nearer the real one than the gap without."], "caution": "Some of these results are doubtful; see the notes after them.", "structure": {"cell": {"a": 4.596, "b": 9.184, "c": 12.992}, "sites": [["Mg", "2a", 0, 0, 0], ["Cd", "2a", 0, 0, 0.498], ["Cd", "4e", 0.5, 0.2488, 0.249], ["Te", "2b", 0.5, 0, 0.1212], ["Te", "2b", 0.5, 0, 0.6239], ["Te", "4d", 0, 0.247, 0.8752]], "relaxed_in": "r²SCAN+rVV10", "starting_structure": "a calculated one, made by putting other elements into a structure from the Materials Project or the Crystallography Open Database and relaxing it with the learned potential PET-OMat", "slab": {"atoms": 48, "thickness_A": 19.5, "surface_cell": {"a": 9.18, "b": 9.19, "gamma": 90.0}}}, "values": {"mean_surface_energy_J_per_m2": 0.46, "ionisation_energy_eV": [5.47, 5.49], "electron_affinity_eV": [3.94, 3.96], "ionisation_energy_hse06_eV": [5.68, 5.7], "electron_affinity_hse06_eV": [3.76, 3.78], "mean_tensile_surface_stress_averaged_over_directions_N_per_m": 0.0, "outer_atoms_move_out_from_slab_middle_A": [{"Cd": -1.52}, {"Cd": -1.51}]}, "ground_state": {"method": "r²SCAN+rVV10", "program": "dft", "energy_above_hull_meV_per_atom": 2, "magnetic_order": "none"}, "notes_on_the_results": {"notes": ["Relaxing moves Cd atoms by up to 1.5 Å, so the values are of a face that has rearranged, and may no longer end as it was cut.", "The values leave out spin–orbit coupling, which takes the crystal's gap from 1.53 to 1.28 eV, and can move both band edges.", "Another cut of this face gives 0.51 J/m², as the mean of its two sides."]}, "run_times": {"this_property": ["The learned potential PET-OMat, first guess at the structure, which DFT may not use (8 atoms): 8 s on 4 vCPUs (Intel Xeon).", "The learned potential PET-OMat, screening and relaxations of candidate slabs, 3 runs (at most 128 atoms): from 24 s (1 face) to 2.2 min (13 faces) on 16 vCPUs, summing to 3.2 min.", "r²SCAN+rVV10 single point, 12 runs (cell with vacuum): from 18 s (32 atoms, 9 k-points) to 48 s (40 atoms, 10 k-points) on 16 vCPUs (AMD EPYC), summing to 6.7 min.", "r²SCAN+rVV10 single point, 10 runs: from 11 s (8 atoms, 60 k-points) to 2.6 min (24 atoms, 10 k-points, cell with vacuum) on 4 vCPUs, summing to 7.9 min.", "r²SCAN+rVV10 relaxation in a fixed cell, 9 runs (cell with vacuum): from 22 s (24 atoms, 8 k-points, 4 steps) to 80 s (40 atoms, 8 k-points, 5 steps) on 16 vCPUs (AMD EPYC), summing to 7.8 min.", "r²SCAN+rVV10 relaxation in a fixed cell (24 atoms, 8 k-points, cell with vacuum, 6 steps): 2.6 min on 4 vCPUs (Intel Xeon 6975P-C).", "r²SCAN+rVV10 single point with band energies, 5 runs (cell with vacuum): from 56 s (48 atoms, 9 k-points, bands at 12 k-points) to 98 s (40 atoms, 10 k-points, bands at 18 k-points) on 16 vCPUs (AMD EPYC), summing to 6.3 min.", "r²SCAN+rVV10 single point with band energies (8 atoms, 45 k-points, bands at 1 k-point): 10 s on 4 vCPUs (AMD EPYC).", "HSE06 single point with band energies (8 atoms, 45 k-points, bands at 1 k-point): 20 s on 16 vCPUs (AMD EPYC).", "HSE06 single point, 5 runs (cell with vacuum): from 4.7 min (24 atoms, 3 k-points) to 34 min (32 atoms, 4 k-points) on 16 vCPUs (AMD EPYC), summing to 82 min.", "Together these used 29 vCPU-hours.", "These runs were for 5 cuts of its faces together."]}}